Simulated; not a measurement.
{"formula": "PbBAsO5", "space_group": "P3_1", "property": "band gap under pressure", "method": {"name": "r²SCAN, from cells of slightly less and more volume with the shape and atoms relaxed, at 0 K", "program": "dft", "known_error": "In our tests of r²SCAN on nine mostly stiff crystals without moments, the gap's dE/d ln V was on average 1.0 eV from the measured one and its dE/dP 7 meV per GPa, though a soft crystal's error per GPa can be many times that."}, "notes": ["The slopes leave out spin–orbit coupling, which can change them.", "The remaining notes are on the crystal's structure and ground state.", "The gap in r²SCAN is typically 20 to 30% too narrow, by our tests.", "With spin–orbit coupling a gap in r²SCAN is usually too narrow, so it needn't be nearer the real one than the gap without."], "caution": "Some of these results are doubtful; see the notes after them.", "values": {"gap_slope_with_pressure_meV_per_GPa": 6.7, "gap_slope_with_log_volume_eV": -0.6, "least_direct_gap_slope_with_log_volume_eV": null, "hydrostatic_bulk_modulus_GPa": 89.5}, "structure": {"cell": {"a": 7.157, "c": 6.932}, "sites": [["Pb", "3a", 0.0029, 0.3994, 0], ["B", "3a", 0.1064, 0.0932, 0.3545], ["As", "3a", 0.0042, 0.4066, 0.4994], ["O", "3a", 0.0533, 0.0079, 0.548], ["O", "3a", 0.1321, 0.3174, 0.3435], ["O", "3a", 0.1634, 0.5879, 0.6609], ["O", "3a", 0.337, 0.1538, 0.3082], ["O", "3a", 0.5326, 0.3954, 0.6831]], "relaxed_in": "r²SCAN", "starting_structure": "a calculated one from the Materials Project"}, "ground_state": {"method": "r²SCAN", "program": "dft", "energy_above_hull_meV_per_atom": 3, "band_gap_eV": 4.29, "band_gap_with_spin_orbit_eV": 3.98, "magnetic_order": "none"}, "notes_on_the_results": {"notes": ["With 2% less and more volume (steps of 0.02 in ln V), and the shape and atoms relaxed, the pressure changes by +1.89 and −1.69 GPa, which is a bulk modulus of 89.5 GPa. Each 1% of volume changes a by 0.40% and c by 0.19%.", "The r²SCAN gap changes by +10 meV when squeezed and by −14 meV when stretched, so dE/d ln V is −0.60 eV and dE/dP is 6.7 meV per GPa.", "The least direct gap changes by +13 meV when squeezed and by −25 meV when stretched. Those make no single slope. The squeezed side alone gives a dE/d ln V of −0.67 eV and the stretched side −1.26, and neither counts as a result.", "A slope of under 1 eV in the volume is within the method's error, so even its sign is unsure."]}, "run_times": {"this_property": ["r²SCAN relaxation in a fixed cell, 5 runs (24 atoms, 150 k-points): from 26 s (2 steps) to 47 s (6 steps) on 16 vCPUs (AMD EPYC), summing to 3.1 min.", "r²SCAN single point with band energies, 3 runs (24 atoms, 4×4×4 k-mesh, bands at 30 k-points): 10 to 14 s each on 16 vCPUs (AMD EPYC), summing to 38 s.", "Together these used 61 vCPU-minutes."]}}